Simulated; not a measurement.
{"material": "amorphous Zn₆₈W₂₀Ge₁₂ oxide", "nominal_atomic_percent": {"Ge": 4.76, "O": 60.32, "W": 7.94, "Zn": 26.98}, "how_its_cells_were_made": "The learned potential PET-MAD-S 1.6 cooled 6 melts of about 101 atoms (starting temperature 2500 to 4000 K) at 55 to 87 K/ps, with its pressure corrected to DFT's, to 45% of their starting temperature, and then to 300 K in a few ps. VASP, in r²SCAN+rVV10 without spin, then relaxed each glass's atoms and volume at 0 K. Springs kept the hot anions from pairing. So fast a quench leaves more disorder than a real glass has, and the composition may really crystallise or unmix.", "cell": "Number 6 of 6. One cell's values scatter about the glass's.", "atoms_in_the_cell": {"Ge": 5, "O": 62, "W": 8, "Zn": 28}, "structure": {"method": "A learned potential's quench, last relaxed in r²SCAN+rVV10 by our DFT code.", "cubic_cell_side_angstrom": 10.836, "positions_angstrom": {"Ge": [[0.85, 3.83, 9.69], [2.12, 3.13, 4.92], [10.83, 10.13, 7.75], [8.4, 6.38, 10.23], [4.62, 9.75, 5.04]], "O": [[1.74, 5.25, 10.28], [6.34, 10.14, 4.81], [4.0, 5.77, 0.22], [6.7, 10.36, 7.53], [9.75, 6.15, 9.2], [4.33, 1.45, 8.3], [4.94, 3.09, 10.25], [1.61, 10.1, 3.53], [4.34, 9.09, 6.6], [5.86, 9.82, 9.94], [10.63, 6.76, 6.63], [7.19, 2.59, 8.8], [7.22, 5.06, 10.06], [6.81, 7.49, 3.63], [2.0, 2.5, 9.8], [8.99, 6.15, 1.05], [7.46, 7.79, 9.81], [0.79, 5.69, 1.78], [5.89, 2.58, 6.6], [6.89, 4.44, 4.81], [2.26, 6.86, 7.89], [8.87, 10.61, 10.32], [10.63, 0.93, 1.37], [3.81, 3.4, 4.63], [1.22, 4.64, 5.0], [1.05, 9.79, 6.37], [0.15, 7.7, 3.58], [5.94, 7.48, 1.18], [9.14, 9.72, 7.48], [3.81, 0.46, 4.95], [3.67, 8.74, 0.17], [0.18, 0.98, 8.16], [2.6, 3.64, 1.55], [0.46, 9.04, 9.03], [4.97, 7.2, 9.01], [7.31, 8.04, 6.24], [1.88, 2.15, 6.42], [6.55, 1.98, 3.69], [5.28, 6.36, 5.24], [8.78, 6.2, 4.62], [7.41, 2.36, 0.92], [6.3, 4.83, 2.24], [0.26, 9.21, 0.83], [4.05, 8.95, 3.53], [7.56, 5.58, 7.1], [8.25, 0.24, 2.3], [3.71, 5.7, 2.87], [1.36, 1.93, 3.91], [8.9, 8.73, 1.85], [8.97, 9.44, 4.84], [5.95, 10.26, 1.98], [10.17, 3.54, 10.6], [2.64, 0.33, 0.91], [4.86, 1.69, 1.64], [2.87, 10.2, 8.71], [9.46, 3.63, 6.23], [2.41, 7.54, 5.06], [9.5, 3.71, 3.05], [4.74, 4.57, 8.13], [8.27, 1.08, 5.83], [0.46, 4.15, 8.04], [2.36, 7.6, 2.0]], "W": [[1.85, 8.3, 3.55], [5.44, 2.87, 8.43], [7.83, 10.24, 6.05], [9.6, 10.35, 1.08], [7.1, 6.44, 5.46], [2.6, 5.39, 1.42], [5.28, 8.2, 10.49], [6.54, 1.23, 2.04]], "Zn": [[1.62, 6.09, 6.21], [10.47, 7.45, 1.64], [7.47, 9.27, 3.1], [7.66, 3.06, 6.02], [10.2, 4.37, 1.49], [2.57, 8.73, 7.36], [3.33, 5.78, 9.09], [3.39, 2.13, 0.32], [5.63, 4.51, 0.51], [0.4, 7.18, 8.53], [9.59, 5.23, 7.4], [1.78, 0.4, 5.24], [7.65, 3.77, 3.14], [4.03, 10.19, 1.79], [4.93, 7.25, 3.09], [1.47, 0.98, 2.29], [10.08, 4.59, 4.61], [2.26, 1.23, 8.32], [7.47, 6.45, 2.18], [5.06, 4.7, 4.01], [8.32, 3.14, 10.22], [4.8, 10.33, 8.18], [10.8, 2.52, 7.02], [9.86, 7.79, 5.24], [6.24, 5.87, 8.41], [1.87, 9.78, 10.43], [5.01, 1.94, 5.05], [7.79, 9.59, 9.06]]}}, "density": {"method": "The volume that VASP's r²SCAN+rVV10 gave after the learned potential's quench.", "known_error": "It was 4% from the measured density (root mean square) in 45 oxide glasses and dense films.", "g_per_cm3": 6.08}, "thermal_conductivity": {"method": "Calculated by the harmonic theory of Allen and Feldman, in r²SCAN+rVV10 without spin, by our plane-wave PAW DFT code. That relaxed the cell's atoms again at its volume, to 0.003 eV/Å, and found its force constants by perturbation theory, at 500 eV and Γ. They were interpolated to 4×4×4 wavevectors, with the long-ranged forces of the Born charges. A mode's diffusivity sums its couplings to the others by the heat flux, and we gave that sum's delta function a Gaussian's standard deviation of 0.93 meV, which is four spacings of the lower half of the modes. The modes have Bose–Einstein statistics, and the structure is frozen at every temperature. Anharmonicity, the long free paths of sound waves, any electrons' heat and a film's interfaces are left out.", "known_error": "It usually reads low, and it failed its check on films. For about 55 bulk oxide glasses at room temperature, it gave a median 0.8 of the measured value, and 0.65 to 1.1 for eight in ten. About a quarter of those were measured as diffusivities, which we multiplied by our own heat capacities. For 19 oxide and nitride films the median was 0.8 too, but that range was 0.5 to 1.6, and it predicted the changes between one laboratory's films no better than assuming none. In–Zn and In–Ga–Zn oxides read 0.45 to 0.75, and no oxide of Hf or Zr could be checked. Other temperatures are nearly unchecked, and the cold values can be much lower still, as Si₃N₄'s was at 100 K.", "at_300_k_w_per_m_k": 0.665, "along_x_y_and_z_at_300_k_w_per_m_k": [0.761, 0.62, 0.613], "by_temperature_w_per_m_k": {"100 K": 0.397, "150 K": 0.508, "200 K": 0.58, "250 K": 0.63, "300 K": 0.665, "400 K": 0.71, "500 K": 0.735, "600 K": 0.751}}, "dielectric_response": {"method": "Perturbation theory in r²SCAN+rVV10 by our DFT code, on a shifted 2×2×2 mesh, with the ions' part from the harmonic modes at Γ. One soft mode can dominate that part in a cell.", "known_error": "These weren't themselves checked against measurements. In 356 oxide cells both constants were a median 2% above those of a method in VASP, whose static constant erred by about 25% against measured oxides. That one was 1.6 to 1.8 times too high for five of nine films with much La or Zr, and only 0.4 to 0.6 of the four highest measured constants, those of Nb₂O₅, SrTa₂O₆, LaLuO₃ and a bismuth borate.", "electronic_dielectric_constant": 3.98, "static_dielectric_constant": 14.7, "mean_born_charges_e": {"Ge": 3.32, "O": -2.0, "W": 5.48, "Zn": 2.27}}, "run_times": ["r²SCAN+rVV10 relaxation, perturbation theory with a field and Allen–Feldman sums in our DFT code (103 atoms): 671 s on 16 vCPUs (AMD EPYC)."]}